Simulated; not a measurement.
{"formula": "Mo3S4", "space_group": "P-1", "property": "a calculation that gave no result", "of": {"calculation": "the phonons' Boltzmann equation", "settings": {"functional": "r2SCAN", "temperature": 300, "grain": 100}}, "method": {"name": "the phonons' Boltzmann equation, for the crystal as relaxed in r²SCAN", "program": "dft"}, "notes": ["Those differ slightly, which adds to the error of any difference between the runs, and can by itself fail a check.", "The remaining notes are on the crystal's structure and ground state.", "The measured crystal that matches it was made under high pressure, and may be only metastable at normal pressure.", "A real form can lie above another if it is made at high pressure or temperature. DFT can also misrank two forms, as r²SCAN puts rutile above anatase, and hcp Co above bcc."], "caution": "The crystal's structure or ground state is in some doubt; see the notes after the results.", "structure": {"cell": {"a": 6.394, "b": 6.653, "c": 6.833, "alpha": 104.18, "beta": 117.53, "gamma": 103.95}, "sites": [["Mo", "2i", 0.0155, 0.0136, 0.3074], ["Mo", "2i", 0.2876, 0.5017, 0.0057], ["Mo", "2i", 0.4428, 0.9815, 0.6766], ["S", "2i", 0.0115, 0.705, 0.4301], ["S", "2i", 0.0579, 0.7689, 0.9769], ["S", "2i", 0.4475, 0.2143, 0.0324], ["S", "2i", 0.4622, 0.2788, 0.5464]], "relaxed_in": "r²SCAN", "starting_structure": "a measured one from the Crystallography Open Database"}, "ground_state": {"method": "r²SCAN", "program": "dft", "energy_above_hull_meV_per_atom": 74, "magnetic_order": "antiferromagnetic"}, "notes_on_the_results": {"notes": ["The conductivity isn't settled, since in 2 of the first 2 pairs of displaced supercells the electrons settled with other magnetic moments than the crystal's at rest. The supercells have other k-points and another smearing than the ground state, which can change a metal's moments too.", "The remaining notes are on the crystal's structure and ground state.", "Another structure of this formula, a measured one (COD 1539033) in space group R-3, lies 23 meV per atom below the crystal.", "DFT often gives a metal weak moments that the real one lacks, so this one's may not be real."]}, "run_times": {"this_calculation": ["Drawing of randomly displaced supercells: 4 s on 4 vCPUs (AMD EPYC).", "r²SCAN single point, with its SCF unconverged (140 atoms, 12 k-points, spin-polarised): 3.6 h on 16 vCPUs (AMD EPYC).", "r²SCAN single point (140 atoms, 12 k-points, spin-polarised): 9.9 h on 32 vCPUs (Intel Xeon).", "r²SCAN single point, 3 runs (spin-polarised): from 2.8 min to 26 min (both of those: 84 atoms, 18 k-points) on 16 vCPUs (AMD EPYC), summing to 35 min.", "Together these used 384 vCPU-hours."]}}